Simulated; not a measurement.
{"formula": "Ca2YPaN4", "space_group": "P2/m", "property": "spin–orbit splittings at the band edges", "method": {"name": "r²SCAN with spin–orbit coupling", "program": "dft", "known_error": "In our tests on 11 semiconductors with no atom heavier than tellurium, r²SCAN's split-off energies were typically 5% under the measured ones (in Carrier and Wei, arXiv:cond-mat/0403409), while its gaps are usually too narrow, and its spin splittings have had only one test against measurement (Sakano et al., arXiv:1205.3005)."}, "notes": ["The bands, and so the gap, were made self-consistent with spin–orbit coupling, with no atom moved.", "The crystal has an inversion, which with time reversal keeps every level twofold, so no band's spins are split.", "Coordinates of k are in the reciprocal axes of the conventional cell.", "The remaining notes are on the crystal's structure and ground state.", "Few compounds of Pa have been made, so a missing competing phase is likelier than usual.", "The gap in r²SCAN is typically 20 to 30% too narrow, by our tests.", "With spin–orbit coupling a gap in r²SCAN is usually too narrow, so it needn't be nearer the real one than the gap without."], "structure": {"cell": {"a": 6.028, "b": 3.54, "c": 6.029, "beta": 109.02}, "sites": [["Ca", "1a", 0, 0, 0], ["Ca", "1e", 0.5, 0.5, 0], ["Y", "1f", 0, 0.5, 0.5], ["Pa", "1g", 0.5, 0, 0.5], ["N", "2m", 0.2573, 0, 0.7187], ["N", "2n", 0.2694, 0.5, 0.2797]], "relaxed_in": "r²SCAN", "starting_structure": "a calculated one from the Alexandria database"}, "values": {"r²SCAN_gap_without_the_coupling_eV": 1.61, "r²SCAN_gap_with_the_coupling_eV": 1.46, "valence_top_at": "zone-boundary point k = (0.5, 0.5, −0.5)", "conduction_bottom_at": "Γ", "valence_spin_splitting_meV": 0, "valence_spin_splitting_coefficient_α_eV_Å": 0, "conduction_spin_splitting_meV": 0, "conduction_spin_splitting_coefficient_α_eV_Å": 0}, "ground_state": {"method": "r²SCAN", "program": "dft", "energy_above_hull_meV_per_atom": 11, "magnetic_order": "none"}, "notes_on_the_results": {"notes": ["Without the coupling, neither edge is a threefold level that lies clear of the other bands, so no split-off energy is given."]}, "run_times": {"this_property": ["r²SCAN+SOC single point with band energies (8 atoms, 80 k-points, with a search for the band edges over many further k-points): 5 s on 16 vCPUs (AMD EPYC)."]}}